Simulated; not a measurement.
{"series": "A free film of monoclinic (P2₁/c) Hf0.5Zr0.5O2 with (101) faces, 8 layers of cations thick, at its crystal's own lattice, with n × (H2O taken up) on each face of the cell", "what_changes": "the number n", "about": "These values are gathered from the members' own records, and the series may have further members that aren't given here. A pair of members is compared in the methods that have both. The methods disagree on it if two put it in opposite orders, each by more than any stated margin, and it's otherwise too close to tell if one is within that margin. Signs are counted likewise. A percentage is null where the mean size is within the margin. Agreement between methods doesn't show that they're right.", "quantities": [{"quantity": "the mean surface energy of its two faces, against free H2O at 0 K, in J/m²", "methods_and_checks": ["Single points, in VASP unless another code is named, on r²SCAN+rVV10 structures that the learned potential PET-MAD searched, at 0 K with static nuclei. One-shot HSE06 is HSE06's energy and levels on r²SCAN+rVV10's orbitals, without self-consistency. r²SCAN+rVV10's adsorption energies of water, with no vibrations, against 10 heats measured on oxides' powders: 39% off on average (our mark is 25%), and 10 are too large in size; the changes between them are 59% off (mark 50%), and 26 of 33 go the right way. This missed our marks. r²SCAN+rVV10's adsorption energies of water and ammonia, with no vibrations, against 6 from thermal desorption off single faces of TiO2 and MgO: 24% off on average (our mark is 25%), and 5 are too large in size; the changes between them are 40% off (mark 50%), and 6 of 6 go the right way. This met our marks. r²SCAN+rVV10's surface energies with water, against 7 measured on powders: 62% off on average (our mark is 25%), and 0 are too large in size; the changes between them are 92% off (mark 50%), and 13 of 17 go the right way. This missed our marks. A search with twice the effort, from another seed, found a lower form, by over 0.02 J/m², in 3 of 34 films with an ending or moved ions that keep their phase. The largest gain was 0.09 J/m², or 8% of their mean surface energy. The records give the forms so found, but a film with no such start may have missed as much."], "members": [{"member": "n = 2", "note": "The bare film that its change counts from lies on another cut of the crystal, so that change includes rearranging the film from one cut to the other.", "r²SCAN+rVV10": 0.445, "r²SCAN": 0.311, "PBEsol": 0.285, "LDA": 0.23, "one-shot HSE06": 0.302}, {"member": "n = 3", "note": "The bare film that its change counts from lies on another cut of the crystal, so that change includes rearranging the film from one cut to the other.", "r²SCAN+rVV10": 0.064, "r²SCAN": -0.017, "PBEsol": -0.045, "LDA": -0.229, "one-shot HSE06": 0.034}], "agreement": {"margin": 0.02, "all methods": {"on_each_member's_sign": {"agree": 1, "disagree": 1}, "on_each_pair's_order": {"agree": 1, "disagree": 0}}, "r²SCAN against r²SCAN+rVV10": {"on_each_member's_sign": {"agree": 1, "disagree": 0, "too_close_to_tell": 1}, "on_each_pair's_order": {"agree": 1, "disagree": 0}, "mean_difference": -0.108, "mean_absolute_difference_as_percent_of_the_mean_size": 42.2, "mean_absolute_difference_in_changes_between_members_as_percent_of_their_mean_size": 13.9}, "PBEsol against r²SCAN+rVV10": {"on_each_member's_sign": {"agree": 1, "disagree": 1}, "on_each_pair's_order": {"agree": 1, "disagree": 0}, "mean_difference": -0.135, "mean_absolute_difference_as_percent_of_the_mean_size": 52.8, "mean_absolute_difference_in_changes_between_members_as_percent_of_their_mean_size": 13.4}, "LDA against r²SCAN+rVV10": {"on_each_member's_sign": {"agree": 1, "disagree": 1}, "on_each_pair's_order": {"agree": 1, "disagree": 0}, "mean_difference": -0.254, "mean_absolute_difference_as_percent_of_the_mean_size": 99.8, "mean_absolute_difference_in_changes_between_members_as_percent_of_their_mean_size": 20.5}, "one-shot HSE06 against r²SCAN+rVV10": {"on_each_member's_sign": {"agree": 2, "disagree": 0}, "on_each_pair's_order": {"agree": 1, "disagree": 0}, "mean_difference": -0.0865, "mean_absolute_difference_as_percent_of_the_mean_size": 34.0, "mean_absolute_difference_in_changes_between_members_as_percent_of_their_mean_size": 29.7}}}, {"quantity": "the film's energy over the compound's usual crystal, against free H2O at 0 K, in meV per cation", "methods_and_checks": ["Single points, in VASP unless another code is named, on r²SCAN+rVV10 structures that the learned potential PET-MAD searched, at 0 K with static nuclei. One-shot HSE06 is HSE06's energy and levels on r²SCAN+rVV10's orbitals, without self-consistency. r²SCAN+rVV10's adsorption energies of water, with no vibrations, against 10 heats measured on oxides' powders: 39% off on average (our mark is 25%), and 10 are too large in size; the changes between them are 59% off (mark 50%), and 26 of 33 go the right way. This missed our marks. r²SCAN+rVV10's adsorption energies of water and ammonia, with no vibrations, against 6 from thermal desorption off single faces of TiO2 and MgO: 24% off on average (our mark is 25%), and 5 are too large in size; the changes between them are 40% off (mark 50%), and 6 of 6 go the right way. This met our marks. r²SCAN+rVV10's surface energies with water, against 7 measured on powders: 62% off on average (our mark is 25%), and 0 are too large in size; the changes between them are 92% off (mark 50%), and 13 of 17 go the right way. This missed our marks. A search with twice the effort, from another seed, found a lower form, by over 0.02 J/m², in 3 of 34 films with an ending or moved ions that keep their phase. The largest gain was 0.09 J/m², or 8% of their mean surface energy. The records give the forms so found, but a film with no such start may have missed as much."], "members": [{"member": "n = 2", "note": "The bare film that its change counts from lies on another cut of the crystal, so that change includes rearranging the film from one cut to the other.", "r²SCAN+rVV10": 142.9, "r²SCAN": 100.0, "PBEsol": 91.5, "LDA": 73.8, "one-shot HSE06": 96.9}, {"member": "n = 3", "note": "The bare film that its change counts from lies on another cut of the crystal, so that change includes rearranging the film from one cut to the other.", "r²SCAN+rVV10": 20.5, "r²SCAN": -5.5, "PBEsol": -14.6, "LDA": -73.6, "one-shot HSE06": 10.8}], "agreement": {"margin": 3.0, "all methods": {"on_each_member's_sign": {"agree": 1, "disagree": 1}, "on_each_pair's_order": {"agree": 1, "disagree": 0}}, "r²SCAN against r²SCAN+rVV10": {"on_each_member's_sign": {"agree": 1, "disagree": 1}, "on_each_pair's_order": {"agree": 1, "disagree": 0}, "mean_difference": -34.5, "mean_absolute_difference_as_percent_of_the_mean_size": 42.2, "mean_absolute_difference_in_changes_between_members_as_percent_of_their_mean_size": 13.8}, "PBEsol against r²SCAN+rVV10": {"on_each_member's_sign": {"agree": 1, "disagree": 1}, "on_each_pair's_order": {"agree": 1, "disagree": 0}, "mean_difference": -43.2, "mean_absolute_difference_as_percent_of_the_mean_size": 52.9, "mean_absolute_difference_in_changes_between_members_as_percent_of_their_mean_size": 13.3}, "LDA against r²SCAN+rVV10": {"on_each_member's_sign": {"agree": 1, "disagree": 1}, "on_each_pair's_order": {"agree": 1, "disagree": 0}, "mean_difference": -81.6, "mean_absolute_difference_as_percent_of_the_mean_size": 99.9, "mean_absolute_difference_in_changes_between_members_as_percent_of_their_mean_size": 20.4}, "one-shot HSE06 against r²SCAN+rVV10": {"on_each_member's_sign": {"agree": 2, "disagree": 0}, "on_each_pair's_order": {"agree": 1, "disagree": 0}, "mean_difference": -27.9, "mean_absolute_difference_as_percent_of_the_mean_size": 34.1, "mean_absolute_difference_in_changes_between_members_as_percent_of_their_mean_size": 29.7}}}, {"quantity": "the film's gap, in eV", "methods_and_checks": ["Single points, in VASP unless another code is named, on r²SCAN+rVV10 structures that the learned potential PET-MAD searched, at 0 K with static nuclei. One-shot HSE06 is HSE06's energy and levels on r²SCAN+rVV10's orbitals, without self-consistency. The crystals' ionisation energies in HSE06, one-shot or self-consistent, against 9 from photoemission on oxides and GaN: 7% off on average (our mark is 10%), and 3 are too large in size; the changes between them are 71% off (mark 50%), and 24 of 27 go the right way. This missed our marks. A search with twice the effort, from another seed, found a lower form, by over 0.02 J/m², in 3 of 34 films with an ending or moved ions that keep their phase. The largest gain was 0.09 J/m², or 8% of their mean surface energy. The records give the forms so found, but a film with no such start may have missed as much. With hydrogen on the faces, the levels depend on which of several nearly tied arrangements is lowest. In 33 of our first 94 watered films with several forms, those within 0.1 eV of each other differed by over 0.5 eV in the vacuum's step, and by up to 1.9 eV, or 30% of an ionisation energy. One-shot gaps are wider than self-consistent ones by 10% in TiO2, 32% in CeO2, and within 5% of them in our other compounds that had both."], "members": [{"member": "n = 2", "note": "The bare film that its change counts from lies on another cut of the crystal, so that change includes rearranging the film from one cut to the other.", "r²SCAN+rVV10": 4.56, "one-shot HSE06": 5.78}, {"member": "n = 3", "note": "The bare film that its change counts from lies on another cut of the crystal, so that change includes rearranging the film from one cut to the other.", "r²SCAN+rVV10": 4.55, "one-shot HSE06": 5.74}], "agreement": {"margin": 0.05, "one-shot HSE06 against r²SCAN+rVV10": {"on_each_member's_sign": {"agree": 2, "disagree": 0}, "on_each_pair's_order": {"agree": 0, "disagree": 0, "too_close_to_tell": 1}, "mean_difference": 1.21, "mean_absolute_difference_as_percent_of_the_mean_size": 26.5, "mean_absolute_difference_in_changes_between_members_as_percent_of_their_mean_size": null}}}, {"quantity": "the crystal's ionisation energy through the film's faces, as their mean, in eV", "methods_and_checks": ["Single points, in VASP unless another code is named, on r²SCAN+rVV10 structures that the learned potential PET-MAD searched, at 0 K with static nuclei. One-shot HSE06 is HSE06's energy and levels on r²SCAN+rVV10's orbitals, without self-consistency. The crystals' ionisation energies in HSE06, one-shot or self-consistent, against 9 from photoemission on oxides and GaN: 7% off on average (our mark is 10%), and 3 are too large in size; the changes between them are 71% off (mark 50%), and 24 of 27 go the right way. This missed our marks. A search with twice the effort, from another seed, found a lower form, by over 0.02 J/m², in 3 of 34 films with an ending or moved ions that keep their phase. The largest gain was 0.09 J/m², or 8% of their mean surface energy. The records give the forms so found, but a film with no such start may have missed as much. With hydrogen on the faces, the levels depend on which of several nearly tied arrangements is lowest. In 33 of our first 94 watered films with several forms, those within 0.1 eV of each other differed by over 0.5 eV in the vacuum's step, and by up to 1.9 eV, or 30% of an ionisation energy. One-shot gaps are wider than self-consistent ones by 10% in TiO2, 32% in CeO2, and within 5% of them in our other compounds that had both."], "members": [{"member": "n = 2", "note": "The bare film that its change counts from lies on another cut of the crystal, so that change includes rearranging the film from one cut to the other.", "r²SCAN+rVV10": 7.09, "one-shot HSE06": 7.83}, {"member": "n = 3", "note": "The bare film that its change counts from lies on another cut of the crystal, so that change includes rearranging the film from one cut to the other.", "r²SCAN+rVV10": 6.13, "one-shot HSE06": 6.86}], "agreement": {"margin": 0.05, "one-shot HSE06 against r²SCAN+rVV10": {"on_each_member's_sign": {"agree": 2, "disagree": 0}, "on_each_pair's_order": {"agree": 1, "disagree": 0}, "mean_difference": 0.735, "mean_absolute_difference_as_percent_of_the_mean_size": 11.1, "mean_absolute_difference_in_changes_between_members_as_percent_of_their_mean_size": 1.0}}}, {"quantity": "the energy of the change from the bare film, against free H2O at 0 K, in eV for each (H2O taken up)", "methods_and_checks": ["Single points, in VASP unless another code is named, on r²SCAN+rVV10 structures that the learned potential PET-MAD searched, at 0 K with static nuclei. One-shot HSE06 is HSE06's energy and levels on r²SCAN+rVV10's orbitals, without self-consistency. r²SCAN+rVV10's adsorption energies of water, with no vibrations, against 10 heats measured on oxides' powders: 39% off on average (our mark is 25%), and 10 are too large in size; the changes between them are 59% off (mark 50%), and 26 of 33 go the right way. This missed our marks. r²SCAN+rVV10's adsorption energies of water and ammonia, with no vibrations, against 6 from thermal desorption off single faces of TiO2 and MgO: 24% off on average (our mark is 25%), and 5 are too large in size; the changes between them are 40% off (mark 50%), and 6 of 6 go the right way. This met our marks. r²SCAN+rVV10's surface energies with water, against 7 measured on powders: 62% off on average (our mark is 25%), and 0 are too large in size; the changes between them are 92% off (mark 50%), and 13 of 17 go the right way. This missed our marks. A search with twice the effort, from another seed, found a lower form, by over 0.02 J/m², in 3 of 34 films with an ending or moved ions that keep their phase. The largest gain was 0.09 J/m², or 8% of their mean surface energy. The records give the forms so found, but a film with no such start may have missed as much."], "members": [{"member": "n = 2", "note": "The bare film that its change counts from lies on another cut of the crystal, so that change includes rearranging the film from one cut to the other.", "r²SCAN+rVV10": -2.008, "r²SCAN": -1.869, "PBEsol": -1.785, "LDA": -2.168, "one-shot HSE06": -1.706}, {"member": "n = 3", "note": "The bare film that its change counts from lies on another cut of the crystal, so that change includes rearranging the film from one cut to the other.", "r²SCAN+rVV10": -1.665, "r²SCAN": -1.528, "PBEsol": -1.473, "LDA": -1.838, "one-shot HSE06": -1.366}], "agreement": {"margin": 0.03, "all methods": {"on_each_member's_sign": {"agree": 2, "disagree": 0}, "on_each_pair's_order": {"agree": 1, "disagree": 0}}, "r²SCAN against r²SCAN+rVV10": {"on_each_member's_sign": {"agree": 2, "disagree": 0}, "on_each_pair's_order": {"agree": 1, "disagree": 0}, "mean_difference": 0.138, "mean_absolute_difference_as_percent_of_the_mean_size": 7.5, "mean_absolute_difference_in_changes_between_members_as_percent_of_their_mean_size": 0.6}, "PBEsol against r²SCAN+rVV10": {"on_each_member's_sign": {"agree": 2, "disagree": 0}, "on_each_pair's_order": {"agree": 1, "disagree": 0}, "mean_difference": 0.208, "mean_absolute_difference_as_percent_of_the_mean_size": 11.3, "mean_absolute_difference_in_changes_between_members_as_percent_of_their_mean_size": 9.0}, "LDA against r²SCAN+rVV10": {"on_each_member's_sign": {"agree": 2, "disagree": 0}, "on_each_pair's_order": {"agree": 1, "disagree": 0}, "mean_difference": -0.167, "mean_absolute_difference_as_percent_of_the_mean_size": 9.1, "mean_absolute_difference_in_changes_between_members_as_percent_of_their_mean_size": 3.8}, "one-shot HSE06 against r²SCAN+rVV10": {"on_each_member's_sign": {"agree": 2, "disagree": 0}, "on_each_pair's_order": {"agree": 1, "disagree": 0}, "mean_difference": 0.3, "mean_absolute_difference_as_percent_of_the_mean_size": 16.4, "mean_absolute_difference_in_changes_between_members_as_percent_of_their_mean_size": 0.9}}}, {"quantity": "the mean surface stress, in N/m", "methods_and_checks": ["Single points, in VASP unless another code is named, on r²SCAN+rVV10 structures that the learned potential PET-MAD searched, at 0 K with static nuclei. One-shot HSE06 is HSE06's energy and levels on r²SCAN+rVV10's orbitals, without self-consistency. It hasn't been checked against measurements. A search with twice the effort, from another seed, found a lower form, by over 0.02 J/m², in 3 of 34 films with an ending or moved ions that keep their phase. The largest gain was 0.09 J/m², or 8% of their mean surface energy. The records give the forms so found, but a film with no such start may have missed as much."], "members": [{"member": "n = 2", "note": "The bare film that its change counts from lies on another cut of the crystal, so that change includes rearranging the film from one cut to the other.", "r²SCAN+rVV10": 0.08}, {"member": "n = 3", "note": "The bare film that its change counts from lies on another cut of the crystal, so that change includes rearranging the film from one cut to the other.", "r²SCAN+rVV10": -0.12}]}]}